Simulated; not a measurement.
{"formula": "La5Sb3Br", "space_group": "P6_3/mcm", "property": "Mössbauer parameters", "of": {"nucleus": "121Sb"}, "method": {"name": "r²SCAN+rVV10", "program": "dft", "known_error": "In our tests its isomer shifts missed 16 measured ones by 0.5 mm/s on average, and its quadrupole couplings missed 83 measured ones of various elements, three of them Sb's, by 10% in the median."}, "notes": ["The parameters are for atoms at rest. Velocities are for the γ ray of 37.13 keV. The coupling is eQVzz, for the ground level's tabulated quadrupole moment Q of −543 mb (Stone, IAEA, INDC(NDS)-0833, 2021).", "The isomer shift is against InSb, from the density at the nucleus by a straight line that is fitted to the measured shifts of 16 sites. In our tests that line put InSb itself at +0.47 mm/s, and not at zero. How well it ranks similar crystals hasn't been tested.", "Spin–orbit coupling is left out, which can move the gradients at and beside Sb. In our tests it moved some heavy elements' by next to nothing, and Bi's in Bi₂Se₃ by over half."], "structure": {"cell": {"a": 9.639, "c": 6.756}, "sites": [["La", "4d", "1/3", "2/3", 0], ["La", "6g", 0.2756, 0, 0.25], ["Sb", "6g", 0.6181, 0, 0.25], ["Br", "2b", 0, 0, 0]], "relaxed_in": "r²SCAN+rVV10", "starting_structure": "a calculated one from the Materials Project"}, "values": {"sites": {"Sb": {"isomer_shift_mm_per_s": 1.33, "quadrupole_coupling_mm_per_s": -2.39, "Vzz_1e21_V_per_m2": 5.46, "asymmetry": 0.17, "Vzz_axis": "along c"}}}, "ground_state": {"method": "r²SCAN+rVV10", "program": "dft", "energy_above_hull_meV_per_atom": 0, "magnetic_order": "none"}, "notes_on_the_results": {"notes": ["By Löwdin's projections, Sb's valence shell holds 1.52 s and 3.76 p electrons, of which the p orbital along the axis of Vzz holds 1.25 electrons, and the two across it 1.25 each on average. These counts move charge from anions to cations, so they compare only between sites with like neighbours, and to about 0.03 electron. In our tests an imbalance of under 0.2 electron followed the gradient poorly. In a few test crystals an s electron was worth about −19 mm/s of shift, and a p electron +1."]}, "run_times": {"this_property": ["r²SCAN+rVV10 single point with electric field gradients, 2 runs (18 atoms): 16 s (200 k-points) and 26 s (490 k-points) on 16 vCPUs (AMD EPYC).", "r²SCAN+rVV10 single point (18 atoms, 200 k-points, spin-polarised): 87 s on 16 vCPUs (AMD EPYC).", "Together these used 34 vCPU-minutes."]}}